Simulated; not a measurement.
{"series": "Capture at the levels of Ca_Ga–v_O in β-Ga₂O₃", "what_changes": "the charge", "about": "These values are gathered from the members' own records, and the series may have further members that aren't given here. A pair of members is compared in the methods that have both. The methods disagree on it if two put it in opposite orders, each by more than any stated margin, and it's otherwise too close to tell if one is within that margin. Signs are counted likewise. A percentage is null where the mean size is within the margin. Agreement between methods doesn't show that they're right.", "quantities": [{"quantity": "the level above the valence band, in eV", "methods_and_checks": ["DFT, in supercells of 120 to 224 sites, with the screened hybrid HSE06, r²SCAN with 1/ε∞ of exact exchange (DD-r²SCAN), the middle-range hybrid HISS and plain r²SCAN. Each has its own band edges and its own curves, along the line between the two charges' minima. A small v is a vacancy. HSE06's levels passed their lab check, missing 55 measured ones, mostly in Si, Ge and GaN, by 0.13 eV on average (10% of the gap), while HISS's and r²SCAN's failed it. HSE06's differences within a host missed by 0.14 eV, nearly their own mean size, its only three in oxides were about 0.4 eV too shallow, and no gate oxide or silicon nitride was checked."], "members": [{"member": "(+3/+2)", "note": "It lies on site 1 of Ga's 2 kinds (4 O at a mean 1.84 Å in the crystal) and site 1 of O's 3 kinds (3 Ga at a mean 1.91 Å in the crystal). Its own record has further notes. It's outside the gap in r²SCAN.", "HSE06": 0.31, "DD-r²SCAN": 1.1, "HISS": 0.92, "r²SCAN": -0.4}, {"member": "(+1/0)", "note": "It lies on site 1 of O's 3 kinds (3 Ga at a mean 1.91 Å in the crystal) and site 2 of Ga's 2 kinds (6 O at a mean 2.00 Å in the crystal). 0 is never the stable charge. Its own record has further notes.", "HSE06": 3.49, "DD-r²SCAN": 4.13, "HISS": 4.13, "r²SCAN": 2.55}], "agreement": {"margin": 0.03, "all methods": {"on_each_pair's_order": {"disagree": 0}}, "DD-r²SCAN against HSE06": {"on_each_member's_sign": {"disagree": 0}, "on_each_pair's_order": {"disagree": 0}, "mean_difference": 0.715, "mean_absolute_difference_as_percent_of_the_mean_size": 37.6, "mean_absolute_difference_in_changes_between_members_as_percent_of_their_mean_size": 4.7}, "HISS against HSE06": {"on_each_member's_sign": {"disagree": 0}, "on_each_pair's_order": {"disagree": 0}, "mean_difference": 0.625, "mean_absolute_difference_as_percent_of_the_mean_size": 32.9, "mean_absolute_difference_in_changes_between_members_as_percent_of_their_mean_size": 0.9}, "r²SCAN against HSE06": {"on_each_pair's_order": {"disagree": 0}, "mean_difference": -0.825, "mean_absolute_difference_as_percent_of_the_mean_size": 43.4, "mean_absolute_difference_in_changes_between_members_as_percent_of_their_mean_size": 7.2}}}, {"quantity": "the mean of the two charges' relaxation energies, in eV", "methods_and_checks": ["DFT, in supercells of 120 to 224 sites, with the screened hybrid HSE06, r²SCAN with 1/ε∞ of exact exchange (DD-r²SCAN), the middle-range hybrid HISS and plain r²SCAN. Each has its own band edges and its own curves, along the line between the two charges' minima. A small v is a vacancy. These missed their lab check: 20 in HSE06, mostly in GaN, were too large by 0.17 eV on average (53% of their mean), as an offset and not a factor, though changes within a host were good to 28%."], "members": [{"member": "(+3/+2)", "note": "It lies on site 1 of Ga's 2 kinds (4 O at a mean 1.84 Å in the crystal) and site 1 of O's 3 kinds (3 Ga at a mean 1.91 Å in the crystal). Its own record has further notes. HSE06's and r²SCAN's rest on an extended curve.", "HSE06": 1.23, "DD-r²SCAN": 1.43, "HISS": 1.51}, {"member": "(+1/0)", "note": "It lies on site 1 of O's 3 kinds (3 Ga at a mean 1.91 Å in the crystal) and site 2 of Ga's 2 kinds (6 O at a mean 2.00 Å in the crystal). 0 is never the stable charge. Its own record has further notes. HSE06's, DD-r²SCAN's, HISS's and r²SCAN's rest on an extended curve."}]}, {"quantity": "the classical barrier to capturing an electron, in eV, where the level is in the gap and the curves give one under 2.5", "methods_and_checks": ["DFT, in supercells of 120 to 224 sites, with the screened hybrid HSE06, r²SCAN with 1/ε∞ of exact exchange (DD-r²SCAN), the middle-range hybrid HISS and plain r²SCAN. Each has its own band edges and its own curves, along the line between the two charges' minima. A small v is a vacancy. These missed their lab check: half of 16 in HSE06 were 0.12 to 2.3 eV where the measured activation energy is under 0.09, so a high one doesn't show that the real capture is slow."], "members": [{"member": "(+3/+2)", "note": "It lies on site 1 of Ga's 2 kinds (4 O at a mean 1.84 Å in the crystal) and site 1 of O's 3 kinds (3 Ga at a mean 1.91 Å in the crystal). Its own record has further notes. HSE06's, DD-r²SCAN's and HISS's rest on an extended curve."}, {"member": "(+1/0)", "note": "It lies on site 1 of O's 3 kinds (3 Ga at a mean 1.91 Å in the crystal) and site 2 of Ga's 2 kinds (6 O at a mean 2.00 Å in the crystal). 0 is never the stable charge. Its own record has further notes. HSE06's, DD-r²SCAN's, HISS's and r²SCAN's rest on an extended curve."}]}, {"quantity": "the classical barrier to capturing a hole, in eV, where the level is in the gap and the curves give one under 2.5", "methods_and_checks": ["DFT, in supercells of 120 to 224 sites, with the screened hybrid HSE06, r²SCAN with 1/ε∞ of exact exchange (DD-r²SCAN), the middle-range hybrid HISS and plain r²SCAN. Each has its own band edges and its own curves, along the line between the two charges' minima. A small v is a vacancy. These missed their lab check: half of 16 in HSE06 were 0.12 to 2.3 eV where the measured activation energy is under 0.09, so a high one doesn't show that the real capture is slow."], "members": [{"member": "(+3/+2)", "note": "It lies on site 1 of Ga's 2 kinds (4 O at a mean 1.84 Å in the crystal) and site 1 of O's 3 kinds (3 Ga at a mean 1.91 Å in the crystal). Its own record has further notes.", "DD-r²SCAN": 0.01, "HISS": 0.05}, {"member": "(+1/0)", "note": "It lies on site 1 of O's 3 kinds (3 Ga at a mean 1.91 Å in the crystal) and site 2 of Ga's 2 kinds (6 O at a mean 2.00 Å in the crystal). 0 is never the stable charge. Its own record has further notes."}]}]}